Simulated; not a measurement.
{"material": "amorphous La₀.₇Al₀.₃O₁.₅ on monolayer WS₂", "family": "amorphous insulators on monolayer channels", "design": {"channel": "WS2", "host": "La", "guest": "Al", "share": 0.3, "nitrogen": 0}, "what": "one periodic stack of amorphous La₀.₇Al₀.₃O₁.₅ and monolayer WS₂, with two interfaces", "formula": "Al13La31W12H8O70S24", "method": "A stack is periodic, with one perfect trigonal prismatic sheet of 12 formula units between the two faces of a film of the insulator. The film was melted and quenched alone by the learned potential PET-MAD, with every mass set to 25 u, and four hydrogens on each face, which extra anions balance (two H₂O in an oxide). Restraints kept it within 21 Å, the anions apart, and each hydrogen on an anion near its face. That potential, with D3's dispersion, laid the sheet on the film and set the stack's height. Then r²SCAN+rVV10 relaxed its atoms for up to about eight steps at Γ, and r²SCAN at one other k-point lined up the sheet and the film's middle by the potentials at their atoms. The insulator's edges are medians over 6 cells of the glass alone, which PET-MAD quenched and r²SCAN relaxed. They are from PBE0 with 1/ε∞ of exact exchange, in one snapshot of PET-MAD's zero-point and 300 K vibrations. The sheet is cut from the 2H crystal, as r²SCAN+rVV10 relaxes that. Its edges are the free sheet's in HSE06, each moved as spin–orbit coupling moves r²SCAN's. The code is our DFT code, but for the crystal, the spin–orbit shifts and the glass's ε∞, which are VASP's.", "check_against_measurements": {"summary": "This method failed its check, against 20 barriers for holes by photoemission on MoS₂ and WS₂ of one or more layers. A change of insulator was 1.31 eV off (root mean square), where 0.5 was allowed and predicting no change gives 1.28. The values were 1.0 eV off, and the worst, one each of TiO₂ and ZnO, 2.5 eV. Three changes of channel on silica were 0.95 eV off, against 0.57. Six conduction edges by internal photoemission were from 0.4 eV too low to 1.4 eV too high. These figures are from before hydrogen was tethered to the anions in the melt. The channel's gap, which the barrier for electrons subtracts, is unchecked, as are the density, the permittivity and the bonds.", "properties": {}}, "caveats": ["The barriers rest on the dipoles of the film's faces, which the potential and the assumed amount of hydrogen set, and the standard errors leave that out. The potential feels no long-range field, and nothing keeps a film unpolarised. So a stack's barriers are for the film's middle, between faces whose own can differ by 2 eV. An insulator that is grown on a sheet may meet it quite differently, and its screening of the sheet's gap isn't included.", "A stack has a gap if r²SCAN gives it over 0.3 eV at its one k-point. The others are averaged in, and the mean is unsound if they are the majority.", "By our own rule, a cell is partly crystallised if its cations' strongest Bragg peak is over half a perfect crystal's. Glassy ones have 0.15 to 0.4 of it, and some lie between.", "The hybrid's gaps of these glasses can miss those of real films by about 2 eV either way. Silica's is 9.9 eV against a measured 8.9 (Afanas'ev and Stesmans, 2000).", "The quick quench leaves defects in some films, such as molecules of water, or silicon with under four anions."], "this_stack": {"electron_barrier_ev": 2.662, "hole_barrier_ev": 0.756, "r2scan_gap_at_one_k_point_ev": 1.878}, "mean_of_all_stacks": {"electron_barrier_ev": 3.271, "hole_barrier_ev": 0.147, "percent_with_a_gap": 100.0}, "partly_crystallised": false, "strongest_bragg_peak_of_the_cations": 0.252, "closest_pair_across_without_hydrogen": {"atoms": "S–O", "angstrom": 2.8}, "hydrogens_on_no_anion": 0, "oxygens_with_two_or_more_hydrogens": 0, "quench_ps": 15.3, "structure_from_learned_potential": {"lattice_angstrom": [[10.97, 0.0, 0.0], [-5.485, 9.5, 0.0], [0.0, 0.0, 25.834]], "sites_fractional": [["W", 0.1509, 0.6478, 0.0616], ["S", 0.818, 0.3131, 0.0014], ["S", 0.8162, 0.314, 0.1228], ["W", 0.3177, 0.9806, 0.0604], ["S", 0.9854, 0.6452, 0.9996], ["S", 0.9849, 0.6497, 0.1211], ["W", 0.1509, 0.1469, 0.0606], ["S", 0.8176, 0.8146, 0.9988], ["S", 0.8216, 0.814, 0.1181], ["W", 0.3171, 0.4792, 0.0613], ["S", 0.9843, 0.1488, 0.0006], ["S", 0.9837, 0.1443, 0.1219], ["W", 0.4834, 0.8131, 0.0602], ["S", 0.1463, 0.4763, 0.0037], ["S", 0.1516, 0.4811, 0.1225], ["W", 0.4844, 0.3142, 0.0613], ["S", 0.1537, 0.9831, 0.9989], ["S", 0.1509, 0.9798, 0.1204], ["W", 0.6506, 0.6468, 0.0598], ["S", 0.3179, 0.3145, 0.0005], ["S", 0.3174, 0.3136, 0.1216], ["W", 0.8184, 0.9814, 0.06], ["S", 0.4828, 0.6458, 0.9999], ["S", 0.4835, 0.6464, 0.1199], ["W", 0.6509, 0.1477, 0.0613], ["S", 0.3167, 0.8129, 0.0], ["S", 0.3188, 0.8146, 0.1211], ["W", 0.8183, 0.4806, 0.0612], ["S", 0.4854, 0.1485, 0.0006], ["S", 0.4834, 0.147, 0.1214], ["W", 0.9874, 0.8148, 0.0587], ["S", 0.6514, 0.4796, 0.0008], ["S", 0.6517, 0.4832, 0.1214], ["W", 0.9817, 0.3111, 0.0629], ["S", 0.6507, 0.9813, 0.0002], ["S", 0.65, 0.979, 0.1205], ["O", 0.9778, 0.0946, 0.5502], ["La", 0.3356, 0.4646, 0.8457], ["Al", 0.0424, 0.4274, 0.5956], ["La", 0.7449, 0.2413, 0.8039], ["O", 0.01, 0.6901, 0.4579], ["O", 0.3756, 0.412, 0.3432], ["O", 0.4411, 0.4309, 0.7638], ["Al", 0.502, 0.3141, 0.7736], ["O", 0.7647, 0.4217, 0.4637], ["O", 0.5409, 0.7384, 0.8514], ["O", 0.4748, 0.2191, 0.3974], ["La", 0.3992, 0.7279, 0.6281], ["La", 0.6146, 0.8957, 0.2727], ["O", 0.2908, 0.8579, 0.588], ["O", 0.6486, 0.7717, 0.2093], ["Al", 0.061, 0.1387, 0.6106], ["La", 0.9783, 0.311, 0.2873], ["O", 0.5759, 0.7212, 0.3929], ["O", 0.3761, 0.766, 0.4442], ["O", 0.3244, 0.0916, 0.3115], ["La", 0.5538, 0.715, 0.4847], ["O", 0.2583, 0.5849, 0.902], ["O", 0.7827, 0.3026, 0.3295], ["O", 0.7773, 0.6677, 0.7783], ["O", 0.6364, 0.823, 0.6532], ["La", 0.0942, 0.4903, 0.7285], ["O", 0.8086, 0.1289, 0.4317], ["La", 0.6105, 0.6422, 0.712], ["O", 0.0468, 0.9328, 0.3964], ["O", 0.8688, 0.1255, 0.8111], ["La", 0.2931, 0.6302, 0.3671], ["La", 0.4836, 0.0151, 0.42], ["La", 0.4028, 0.1084, 0.5777], ["O", 0.0224, 0.829, 0.8601], ["O", 0.3812, 0.1637, 0.7376], ["O", 0.2297, 0.3533, 0.2466], ["O", 0.1146, 0.5808, 0.6343], ["Al", 0.5935, 0.5049, 0.596], ["O", 0.0662, 0.4779, 0.5293], ["O", 0.6452, 0.9191, 0.5459], ["O", 0.6749, 0.3948, 0.7493], ["La", 0.1077, 0.6664, 0.8654], ["O", 0.5688, 0.0498, 0.7529], ["La", 0.5267, 0.3424, 0.4748], ["La", 0.7697, 0.1457, 0.5214], ["O", 0.0979, 0.2065, 0.4468], ["O", 0.7791, 0.8455, 0.3064], ["O", 0.362, 0.6207, 0.7091], ["La", 0.224, 0.726, 0.5115], ["O", 0.9295, 0.0146, 0.6507], ["Al", 0.0428, 0.1689, 0.7952], ["O", 0.6751, 0.5323, 0.3508], ["O", 0.4311, 0.8948, 0.3322], ["O", 0.8245, 0.8593, 0.477], ["O", 0.2555, 0.936, 0.4502], ["O", 0.0136, 0.9999, 0.7784], ["O", 0.2047, 0.8223, 0.2554], ["O", 0.5958, 0.3529, 0.5764], ["La", 0.8638, 0.562, 0.5308], ["La", 0.2278, 0.3742, 0.5129], ["La", 0.2296, 0.1722, 0.372], ["O", 0.4555, 0.488, 0.6341], ["O", 0.4141, 0.4726, 0.4575], ["La", 0.7522, 0.6559, 0.2596], ["O", 0.5338, 0.1374, 0.6539], ["Al", 0.8401, 0.5551, 0.7663], ["La", 0.29, 0.3122, 0.6879], ["O", 0.5006, 0.0532, 0.2467], ["Al", 0.1122, 0.8203, 0.411], ["O", 0.9521, 0.6026, 0.7125], ["O", 0.307, 0.8764, 0.7015], ["La", 0.2109, 0.0207, 0.8262], ["O", 0.2114, 0.1239, 0.6259], ["O", 0.5468, 0.1207, 0.5013], ["La", 0.4251, 0.8012, 0.7804], ["O", 0.8091, 0.116, 0.237], ["Al", 0.5426, 0.5752, 0.3562], ["O", 0.8571, 0.329, 0.5934], ["Al", 0.398, 0.4546, 0.2741], ["Al", 0.4421, 0.0527, 0.7103], ["Al", 0.9843, 0.2438, 0.4094], ["O", 0.5336, 0.4284, 0.2517], ["La", 0.7368, 0.3625, 0.66], ["La", 0.7873, 0.0366, 0.71], ["Al", 0.0948, 0.677, 0.2905], ["O", 0.1463, 0.5479, 0.2942], ["O", 0.5085, 0.4368, 0.8864], ["O", 0.91, 0.4895, 0.8128], ["La", 0.8276, 0.9202, 0.3901], ["O", 0.3596, 0.6271, 0.5445], ["O", 0.4906, 0.6338, 0.295], ["O", 0.9137, 0.5972, 0.2859], ["O", 0.3022, 0.2022, 0.5169], ["O", 0.6536, 0.6026, 0.5382], ["O", 0.2922, 0.8647, 0.8321], ["O", 0.9968, 0.7984, 0.5662], ["O", 0.5067, 0.2422, 0.8343], ["O", 0.125, 0.7219, 0.3605], ["O", 0.176, 0.2246, 0.842], ["O", 0.1179, 0.3231, 0.6164], ["O", 0.8469, 0.283, 0.7204], ["O", 0.0548, 0.4245, 0.3972], ["Al", 0.344, 0.9538, 0.2871], ["La", 0.8802, 0.4995, 0.3846], ["La", 0.0638, 0.9823, 0.4957], ["O", 0.1094, 0.2846, 0.7419], ["O", 0.6709, 0.843, 0.7605], ["La", 0.096, 0.7905, 0.6511], ["La", 0.7905, 0.8458, 0.585], ["O", 0.0009, 0.1693, 0.3494], ["O", 0.2139, 0.584, 0.8031], ["O", 0.7419, 0.5958, 0.6376], ["La", 0.8171, 0.8433, 0.8308], ["La", 0.5676, 0.2834, 0.3089], ["H", 0.7841, 0.1323, 0.2029], ["H", 0.7087, 0.8322, 0.1821], ["H", 0.2298, 0.3144, 0.213], ["H", 0.4862, 0.0718, 0.2112], ["H", 0.5138, 0.3147, 0.8614], ["H", 0.5032, 0.7384, 0.8852], ["H", 0.5582, 0.4607, 0.9187], ["H", 0.2669, 0.5755, 0.9385]]}, "structure_after_r2scan": {"lattice_angstrom": [[10.97, 0.0, 0.0], [-5.485, 9.5, 0.0], [0.0, 0.0, 25.834]], "sites_fractional": [["W", 0.1434, 0.6078, 0.0586], ["S", 0.8108, 0.2749, 0.9972], ["S", 0.8081, 0.2756, 0.1188], ["W", 0.3098, 0.9424, 0.0584], ["S", 0.9785, 0.6076, 0.9965], ["S", 0.9764, 0.6093, 0.1183], ["W", 0.143, 0.1081, 0.0581], ["S", 0.8098, 0.7753, 0.9963], ["S", 0.8129, 0.7735, 0.117], ["W", 0.3091, 0.4409, 0.0586], ["S", 0.9763, 0.1086, 0.9975], ["S", 0.976, 0.1062, 0.1194], ["W", 0.4761, 0.7749, 0.0584], ["S", 0.1396, 0.4374, 0.9991], ["S", 0.1426, 0.441, 0.1199], ["W", 0.4764, 0.276, 0.0578], ["S", 0.1455, 0.9438, 0.9966], ["S", 0.142, 0.9407, 0.1187], ["W", 0.6431, 0.608, 0.0575], ["S", 0.3092, 0.2753, 0.9973], ["S", 0.3097, 0.2745, 0.1191], ["W", 0.8097, 0.9413, 0.0578], ["S", 0.4752, 0.6079, 0.9975], ["S", 0.477, 0.6081, 0.1189], ["W", 0.6427, 0.1089, 0.0574], ["S", 0.3093, 0.7765, 0.9982], ["S", 0.31, 0.7754, 0.1195], ["W", 0.81, 0.4422, 0.0576], ["S", 0.4756, 0.1089, 0.997], ["S", 0.4768, 0.1096, 0.1185], ["W", 0.9783, 0.7755, 0.0565], ["S", 0.6431, 0.4412, 0.9968], ["S", 0.644, 0.4427, 0.1186], ["W", 0.9752, 0.2732, 0.0593], ["S", 0.6426, 0.9412, 0.997], ["S", 0.6425, 0.9433, 0.1179], ["O", 0.983, 0.1062, 0.5513], ["La", 0.3202, 0.4694, 0.8405], ["Al", 0.0458, 0.4363, 0.5957], ["La", 0.7527, 0.2571, 0.8056], ["O", 0.0174, 0.7038, 0.458], ["O", 0.3779, 0.4162, 0.3431], ["O", 0.4459, 0.4437, 0.7656], ["Al", 0.5092, 0.3292, 0.7754], ["O", 0.7702, 0.4353, 0.4646], ["O", 0.5417, 0.743, 0.8528], ["O", 0.4833, 0.2347, 0.3977], ["La", 0.4054, 0.7528, 0.629], ["La", 0.6086, 0.895, 0.2716], ["O", 0.2948, 0.8767, 0.5871], ["O", 0.6655, 0.7862, 0.2036], ["Al", 0.0651, 0.1502, 0.6117], ["La", 0.9775, 0.3161, 0.2893], ["O", 0.5749, 0.7299, 0.3923], ["O", 0.3731, 0.7757, 0.4442], ["O", 0.3245, 0.094, 0.3144], ["La", 0.5541, 0.7257, 0.4853], ["O", 0.2503, 0.5865, 0.9045], ["O", 0.7816, 0.3112, 0.3293], ["O", 0.7774, 0.6788, 0.7802], ["O", 0.6389, 0.8366, 0.6545], ["La", 0.1019, 0.5102, 0.727], ["O", 0.808, 0.1383, 0.4315], ["La", 0.6118, 0.6524, 0.7124], ["O", 0.0406, 0.9369, 0.3953], ["O", 0.8691, 0.1327, 0.8132], ["La", 0.2933, 0.6392, 0.3676], ["La", 0.4873, 0.0269, 0.4203], ["La", 0.4096, 0.126, 0.5795], ["O", 0.0257, 0.8449, 0.8615], ["O", 0.3849, 0.1763, 0.7409], ["O", 0.2273, 0.358, 0.2466], ["O", 0.1094, 0.5932, 0.6321], ["Al", 0.6006, 0.515, 0.5977], ["O", 0.0665, 0.4829, 0.529], ["O", 0.6456, 0.929, 0.5471], ["O", 0.6804, 0.4082, 0.7498], ["La", 0.1108, 0.6812, 0.8649], ["O", 0.5733, 0.0661, 0.755], ["La", 0.5316, 0.356, 0.4755], ["La", 0.7718, 0.1564, 0.5222], ["O", 0.0963, 0.2141, 0.4483], ["O", 0.7771, 0.8581, 0.305], ["O", 0.367, 0.6372, 0.709], ["La", 0.2248, 0.7357, 0.5126], ["O", 0.9331, 0.0297, 0.6523], ["Al", 0.0449, 0.1822, 0.799], ["O", 0.678, 0.5443, 0.3506], ["O", 0.4314, 0.8977, 0.3315], ["O", 0.824, 0.8693, 0.4777], ["O", 0.2582, 0.9572, 0.4454], ["O", 0.0229, 0.0203, 0.7769], ["O", 0.2078, 0.8296, 0.2537], ["O", 0.6143, 0.3706, 0.5755], ["La", 0.868, 0.5713, 0.5327], ["La", 0.2303, 0.3838, 0.5137], ["La", 0.2329, 0.1775, 0.3765], ["O", 0.4623, 0.4791, 0.6392], ["O", 0.4127, 0.4819, 0.4559], ["La", 0.7501, 0.6613, 0.2623], ["O", 0.5414, 0.1569, 0.6562], ["Al", 0.8435, 0.5695, 0.7676], ["La", 0.2881, 0.3157, 0.6917], ["O", 0.5009, 0.0611, 0.2472], ["Al", 0.1137, 0.8305, 0.4094], ["O", 0.959, 0.622, 0.7148], ["O", 0.3152, 0.8925, 0.7011], ["La", 0.2172, 0.0372, 0.8271], ["O", 0.2118, 0.1292, 0.628], ["O", 0.5478, 0.1316, 0.5014], ["La", 0.4318, 0.8176, 0.7814], ["O", 0.8049, 0.1199, 0.2357], ["Al", 0.5409, 0.5806, 0.3577], ["O", 0.861, 0.3323, 0.5949], ["Al", 0.3961, 0.4586, 0.2744], ["Al", 0.4481, 0.069, 0.712], ["Al", 0.9852, 0.2522, 0.4102], ["O", 0.5314, 0.4338, 0.2502], ["La", 0.7479, 0.3791, 0.6609], ["La", 0.7867, 0.0489, 0.7102], ["Al", 0.095, 0.6832, 0.2886], ["O", 0.1474, 0.555, 0.2932], ["O", 0.4778, 0.4359, 0.8946], ["O", 0.9112, 0.5049, 0.8154], ["La", 0.8271, 0.9308, 0.3905], ["O", 0.3607, 0.6389, 0.5468], ["O", 0.4897, 0.6383, 0.2946], ["O", 0.9144, 0.6027, 0.2813], ["O", 0.3075, 0.2159, 0.5182], ["O", 0.649, 0.6131, 0.5399], ["O", 0.298, 0.8818, 0.8347], ["O", 0.9996, 0.8101, 0.5664], ["O", 0.5132, 0.2626, 0.8372], ["O", 0.1216, 0.7297, 0.3585], ["O", 0.1692, 0.2287, 0.849], ["O", 0.1241, 0.3357, 0.6185], ["O", 0.8568, 0.2983, 0.7218], ["O", 0.0545, 0.432, 0.3964], ["Al", 0.3441, 0.9588, 0.2879], ["La", 0.8823, 0.5085, 0.3857], ["La", 0.0652, 0.9893, 0.4962], ["O", 0.13, 0.3182, 0.7534], ["O", 0.6718, 0.8559, 0.7616], ["La", 0.0985, 0.8091, 0.651], ["La", 0.7934, 0.8574, 0.5865], ["O", 0.0028, 0.177, 0.3508], ["O", 0.2164, 0.6049, 0.8031], ["O", 0.7506, 0.6148, 0.6379], ["La", 0.8214, 0.8619, 0.8296], ["La", 0.5663, 0.2907, 0.3097], ["H", 0.7599, 0.1513, 0.2112], ["H", 0.7475, 0.8714, 0.1917], ["H", 0.2239, 0.2959, 0.2196], ["H", 0.4827, 0.0776, 0.2122], ["H", 0.5092, 0.3269, 0.8647], ["H", 0.5033, 0.7443, 0.8864], ["H", 0.5663, 0.5168, 0.9041], ["H", 0.3011, 0.5991, 0.9362]]}, "definitions": "The barrier for holes is the channel's valence edge less the insulator's, and that for electrons is the insulator's conduction edge less the channel's. By our own rule, the glass's valence edge passes over one filled level for every 20 anions, which in oxides usually puts it 0.2 to 0.7 eV under the highest, and with nitrogen can put it further. Its conduction edge passes over up to as many empty levels that are spread over fewer than ten atoms.", "run_times": ["r²SCAN and HSE06 on the channel in our DFT code, 2 runs (3 to 12 atoms): 22 to 28 s each on 16 vCPUs (AMD EPYC, Intel Xeon).", "melt, quench and vibrations of the glass with PET-MAD, 6 runs (100 atoms): 1,392 to 1,941 s each on 4 vCPUs (AMD EPYC).", "r²SCAN relaxation of the glass in our DFT code, 6 runs (100 atoms): 110 to 1,092 s each on 16 vCPUs (AMD EPYC, Intel Xeon).", "levels of the glass in our DFT code, once with HSE06 and twice with dielectric-dependent PBE0, 6 runs (100 atoms): 223 to 820 s each on 16 vCPUs (AMD EPYC, Intel Xeon).", "melt and quench of the film with PET-MAD, 16 runs (122 atoms): 1,803 to 2,709 s each on 4 vCPUs (AMD EPYC).", "relaxation of the sheet on the film with PET-MAD and D3, 16 runs (158 atoms): 371 to 807 s each on 4 vCPUs (AMD EPYC).", "r²SCAN+rVV10 relaxation of the stack in our DFT code, 16 runs (158 atoms): 86 to 162 s each on 16 vCPUs (AMD EPYC)."]}